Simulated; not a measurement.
{"formula": "NdCuOTe", "space_group": "P4/nmm", "property": "Seebeck coefficient against doping and temperature", "of": {"carriers": "holes"}, "method": {"name": "Boltzmann equation at a constant relaxation time, on r²SCAN's bands with spin–orbit coupling", "program": "VASP 6.6.1 and BoltzTraP2 26.3.1", "known_error": "In our only tests with gaps over 1 eV in r²SCAN, on three oxides and TiCoSb, whose gaps reach 2.2 eV, it fell short of all 14 measured coefficients, typically by a third."}, "notes": ["The bands are VASP's, with its own PAW files, since our DFT code can't give spin–orbit coupling with the PAW files that we made to hold 4f in the core. So their gap without the coupling can differ from the ground state's.", "BoltzTraP2 interpolated the bands from 270 k-points that symmetry leaves distinct, and misses further points near the edges by about 1 meV.", "Each mass is that of one parabolic band with as many holes and the same conductivity or Seebeck coefficient.", "The values without an axis are for grains of all orientations side by side.", "While one sign of carrier conducts, the coefficient depends on how the relaxation time changes with energy, and not on its length. The second set of values has scattering in proportion to the density of states, which in doped crystals missed measurements by more, nearly always falling short, and sometimes had the wrong sign.", "Doping only moves the Fermi level in the static crystal's bands, which is crude at 10²¹ per cm³. Phonon drag and polarons are left out, and whether the crystal can be so doped or so heated isn't calculated.", "The remaining notes are on the crystal's structure and ground state.", "Nd is calculated as trivalent, with its 4f electrons held in the core, so their moment and levels are left out. Its PAW file is pslibrary's, regenerated with an added f projector that was set by agreement with VASP.", "r²SCAN puts Cu's and Ag's filled d levels too high, so such a compound's gap is typically 0.6 to 1.1 eV too narrow, and can close.", "With spin–orbit coupling a gap in r²SCAN is usually too narrow, so it needn't be nearer the real one than the gap without.", "The ground state's values with spin–orbit coupling are our DFT code's without it, plus the changes that VASP finds in r²SCAN, since our DFT code can't add it with our PAW files that hold 4f electrons in the core."], "caution": "The crystal's structure or ground state is in some doubt; see the notes after the results.", "values": {"net_doping_per_cm3": [1e+18, 1e+19, 1e+20, 1e+21], "seebeck_coefficient_microvolt_per_K": {"300 K": [446, 255, 110, 43], "600 K": [570, 374, 198, 82], "900 K": [645, 449, 261, 114]}, "seebeck_coefficient_with_scattering_by_density_of_states_microvolt_per_K": {"300 K": [367, 179, 44, 13], "600 K": [476, 281, 110, 30], "900 K": [547, 350, 166, 51]}, "seebeck_coefficient_by_axis_microvolt_per_K": {"a": {"300 K": [447, 257, 112, 44], "600 K": [571, 376, 199, 83], "900 K": [647, 450, 262, 116]}, "c": {"300 K": [425, 233, 87, 26], "600 K": [541, 346, 174, 47], "900 K": [603, 415, 228, 73]}}, "conductivity_over_relaxation_time_1e18_per_ohm_m_s": {"300 K": [0.049, 0.48, 3.9, 26], "600 K": [0.038, 0.38, 3.5, 25], "900 K": [0.032, 0.32, 3.0, 24]}, "conductivity_over_relaxation_time_by_axis_1e18_per_ohm_m_s": {"a": {"300 K": [0.069, 0.67, 5.6, 38], "600 K": [0.055, 0.54, 4.9, 37], "900 K": [0.046, 0.46, 4.4, 35]}, "c": {"300 K": [0.0097, 0.092, 0.6, 3.2], "600 K": [0.0062, 0.06, 0.5, 2.8], "900 K": [0.0045, 0.044, 0.4, 2.4]}}, "undoped_seebeck_coefficient_microvolt_per_K": {"900 K": 38}, "undoped_seebeck_coefficient_with_scattering_by_density_of_states_microvolt_per_K": {"900 K": 561}, "undoped_seebeck_coefficient_by_axis_microvolt_per_K": {"a": {"900 K": 360}, "c": {"900 K": -874}}, "undoped_conductivity_over_relaxation_time_1e18_per_ohm_m_s": {"900 K": 0.0013}, "undoped_conductivity_over_relaxation_time_by_axis_1e18_per_ohm_m_s": {"a": {"900 K": 0.0015}, "c": {"900 K": 0.001}}, "undoped_carriers_of_each_sign_per_cm3": {"900 K": 2.3e+16}, "fermi_level_below_the_valence_band_top_eV": {"300 K": [-0.07, 0.0, 0.09, 0.3], "600 K": [-0.21, -0.08, 0.05, 0.28], "900 K": [-0.37, -0.19, 0.0, 0.26]}, "conductivity_mass_in_electron_masses": {"300 K": [0.57, 0.59, 0.72, 1.1], "600 K": [0.73, 0.74, 0.82, 1.1], "900 K": [0.88, 0.88, 0.93, 1.2]}, "seebeck_mass_in_electron_masses": {"300 K": [0.69, 0.71, 0.87, 1.4], "600 K": [0.9, 0.92, 1.0, 1.4], "900 K": [1.1, 1.1, 1.1, 1.4]}, "highest_power_factor_over_relaxation_time_1e10_W_per_m_K2_s": {"300 K": 4.9, "600 K": 17, "900 K": 32}, "doping_at_that_power_factor_per_cm3": {"300 K": 5e+20, "600 K": 7e+20, "900 K": 8e+20}, "seebeck_coefficient_at_that_power_factor_microvolt_per_K": {"300 K": 56, "600 K": 98, "900 K": 126}, "with_a_coefficient_of_at_least_100_microvolt_per_K": {"highest_power_factor_over_relaxation_time_1e10_W_per_m_K2_s": {"300 K": 4.8, "600 K": 17}, "doping_at_that_power_factor_per_cm3": {"300 K": 1e+20, "600 K": 6e+20}, "seebeck_coefficient_at_that_power_factor_microvolt_per_K": {"300 K": 100, "600 K": 100}}, "gap_of_these_bands_eV": 1.46}, "structure": {"origin_choice": 2, "cell": {"a": 4.111, "c": 9.396}, "sites": [["Nd", "2c", 0.25, 0.25, 0.3771], ["Cu", "2a", 0.75, 0.25, 0], ["O", "2b", 0.75, 0.25, 0.5], ["Te", "2c", 0.25, 0.25, 0.8223]], "relaxed_in": "r²SCAN", "starting_structure": "a calculated one from the Materials Project"}, "ground_state": {"method": "r²SCAN", "program": "our DFT code", "energy_above_hull_meV_per_atom": 23, "magnetic_order_without_4f_moments": "none"}, "notes_on_the_results": {"notes": ["The bands have a gap of 1.46 eV, against a gap of 1.68 eV without spin–orbit coupling. The 4f electrons of Nd are held in the core. That leaves out their moments, which would scatter the carriers, and their levels, which may lie in the gap and trap them.", "Within 0.3 eV of their top, the valence bands have maxima at Γ (one valley) and at Γ (one valley, 0.28 eV lower).", "The undoped values hang on the gap, and the coefficient above all on the assumption that electrons and holes have the same relaxation time. At 900 K they hold only for a perfect crystal, since a real one's defects can outnumber so few carriers. At 300 and 600 K the gap is too wide for the sums to give them.", "The highest power factor is sought among the dopings of 10¹⁷ to 10²¹ per cm³ that give the coefficient the carriers' own sign, and leave the Fermi level within 0.5 eV of the gap. At 300 and 600 K its coefficient is under 100 μV/K in size, so the carriers' own conduction of heat would leave a poor thermoelectric.", "The remaining notes are on the crystal's structure and ground state.", "The ground state's band edges weren't searched for again with spin–orbit coupling, so its gap with that may be too wide."]}, "run_times": {"this_property": ["VASP, r²SCAN single point, 2 runs (8 atoms): 43 s (32 k-points, light settings) and 1.9 min (128 k-points) on 4 vCPUs (AMD EPYC).", "VASP, r²SCAN single point with band energies (8 atoms, 64 k-points, bands at 123 k-points): 6.7 min on 4 vCPUs (AMD EPYC).", "VASP, r²SCAN+SOC single point with band energies, 3 runs (8 atoms, 64 k-points): from 9.3 min (bands at 40 k-points) to 18 min (bands at 119 k-points) on 16 vCPUs (AMD EPYC), summing to 44 min.", "BoltzTraP2, band interpolation and Boltzmann transport (8 atoms, 8 bands, 270 irreducible k-points): 5 s on 4 vCPUs (AMD EPYC).", "BoltzTraP2, band interpolation and search for valleys (8 atoms, 8 bands, 270 irreducible k-points): 3 s on 4 vCPUs (AMD EPYC).", "Together these used 12 vCPU-hours."]}}